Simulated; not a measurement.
{"formula": "Sr3CaMnO6", "space_group": "R-3c", "property": "altermagnetism and spin splitting", "method": {"name": "r²SCAN+U (U = 1.7 eV on Mn)", "program": "dft", "known_error": "Its classing of a given order agreed with a second analysis for all 137 antiferromagnets in our tests, and r²SCAN overstated the largest splitting by 40% in the one metal that we set against photoemission (Yang et al., arXiv:2405.12575)."}, "notes": ["A mean splitting is over a k-mesh with points where symmetry allows no splitting, which in our tests made it typically 5% too low, and can hide most of a small one.", "The remaining notes are on the crystal's structure and ground state.", "In our tests on oxides, the gap in r²SCAN with a U missed measured ones by 0.5 eV on average, and was about as often too wide as too narrow.", "r²SCAN+U can choose the wrong magnetic order, or give one to a crystal that really has none."], "structure": {"cell": {"a": 9.634, "c": 11.371}, "sites": [["Sr", "18e", 0.3643, 0, 0.25], ["Ca", "6a", 0, 0, 0.25], ["Mn", "6b", 0, 0, 0], ["O", "36f", 0.0217, 0.1733, 0.3988]], "relaxed_in": "r²SCAN+U (U = 1.7 eV on Mn)", "starting_structure": "a guess, made by putting other elements into another crystal's structure, and relaxing or resizing it with learned potentials"}, "values": {"is_altermagnet": true, "largest_spin_moment_within_a_sphere_μB": 2.67, "wave_type": "g", "mean_splitting_in_the_top_1_eV_of_filled_states_eV": 0.007, "mean_splitting_in_the_bottom_1_eV_of_empty_states_eV": 0.002, "largest_splitting_in_those_filled_states_eV": 0.083, "is_clearly_below_other_sorts_of_order": true, "best_other_order_less_best_altermagnet_meV_per_magnetic_atom": 0.8}, "ground_state": {"method": "r²SCAN+U", "program": "dft", "energy_above_hull_meV_per_atom": 0, "magnetic_order": "antiferromagnetic"}, "notes_on_the_results": {"notes": ["In the calculated order, spins are opposed in all of the Mn–Mn pairs at 5.69 Å and in all at 5.88 Å. The real crystal's pattern can be another.", "It is an altermagnet, of g-wave type. No translation or inversion takes one spin's atoms to the other's, but a twofold rotation does. So the two spins' bands are split, with a sign that changes across four surfaces through Γ. Of the orders that were searched, the best that isn't an altermagnet lies 0.8 meV per Mn higher. That compares the best order of each sort on the structure and k-points of the search's rougher runs, and so leaves out what each gains by relaxing. An order that alternates from cell to cell is no altermagnet. For each of the 3 distinct ways to double the cell, the one that is most like this order was also run, with no atom moved from this order's own relaxed structure. The lowest of those, which alternates across the (101) planes, lies 1.2 meV per Mn higher. The energy that is given for the best other order counts the lowest of the doubled cells too.", "The splittings leave out spin–orbit coupling, and are between each band and the same band of the other spin at its k-point. The largest splitting found in the top 1 eV of the filled states is 0.083 eV, between −0.50 and −0.42 eV from the valence top, at a point near k = (0.14, 0.29, 0.5). Bands are paired in order of energy, which understates a splitting where they cross. Here k is in the reciprocal axes of the conventional cell."]}, "run_times": {"this_property": ["r²SCAN+U single point, 4 runs (spin-polarised): from 14 s (22 atoms, 128 k-points) to 54 s (44 atoms, 64 k-points) on 16 vCPUs (AMD EPYC), summing to 2.5 min."]}}